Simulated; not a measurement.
{"formula": "CdZnO2", "space_group": "Pna2_1", "property": "point defect", "of": {"defect": "Cd vacancy"}, "method": {"name": "r²SCAN supercell at one k-point, searched from several starting structures in PBEsol, corrected for its size, and set against HSE06's band edges", "program": "VASP 6.6.1, with our DFT code for the band edges and the permittivity, and pydefect 0.10.1 for the correction", "known_error": "This sort of defect wasn't checked systematically, but donors' levels deeper than 0.1 eV were 0.4 eV from measured ones on average, and anion vacancies' 0.6 eV, and localised holes were up to 0.8 eV too deep; formation energies were 0.5 eV off for Schottky and Frenkel pairs, nearly all in halides, and a like calculation of neutral oxygen vacancies was 0.8 eV off."}, "notes": ["Charges from +4 to −2 were calculated, in a supercell of 64 atoms whose images lie 10.6 Å apart. There, at one mean-value k-point, away from Γ, VASP relaxed 36 defect structures with PBEsol, and then, with r²SCAN, the best at each charge that the defect held. A relaxation stops, often at its first step in the second functional, once it is predicted to gain under 4 meV more in the first or 8 meV in the second, and that gain is counted. One that runs out of steps may have up to 50 meV left. The size correction (after Kumagai and Oba) uses a static permittivity of 10.1 to 11.1 by axis, from our DFT code's perturbation theory with r²SCAN. That functional gives this crystal a direct gap of only 0.48 eV, so the permittivity is a rough one, from a coarse k-mesh that avoids the points of high symmetry.", "At a charge of 0 or above, the vacancy's holes can bond the anions around it in many ways. So further starting structures brought those anions together, or moved one towards the empty site. The most promising new structures, if any, were also relaxed in r²SCAN, and count where it finds them clearly lower. A still lower one isn't ruled out.", "O₂ is taken as no richer than at 1000 K and 1 bar, and all else is at 0 K.", "The remaining notes are on the crystal's structure and ground state.", "The gap of an oxide of Zn, Cd, In or tetravalent Sn in r²SCAN is often half the real one."], "caution": "Some of these results are doubtful; see the notes after them.", "structure": {"cell": {"a": 5.896, "b": 6.891, "c": 5.452}, "sites": [["Cd", "4a", 0.0898, 0.1229, 0], ["Zn", "4a", 0.0765, 0.6266, 0.0028], ["O", "4a", 0.0614, 0.6076, 0.3634], ["O", "4a", 0.1004, 0.1423, 0.4069]], "relaxed_in": "r²SCAN", "starting_structure": "a calculated one from the Alexandria database"}, "values": {"host_band_gap_eV": 1.6, "stable_charges": null, "transition_levels": [{"charges": "+1/0", "above_valence_band_eV": null, "below_conduction_band_eV": null}, {"charges": "0/-1", "above_valence_band_eV": null, "below_conduction_band_eV": null}, {"charges": "-1/-2", "above_valence_band_eV": 1.06, "below_conduction_band_eV": 0.54, "kind": "hole localised at the defect"}], "formation_energy_with_fermi_level_at_valence_band_top_eV": {"+4": 4.09, "+2": 3.6, "+1": 3.59, "0": null, "-1": 4.83, "-2": 5.89}, "formation_energy_with_fermi_level_in_mid_gap_eV": null, "growth_for_these_energies": {"favours_the_defect": "most", "chemical_potentials_from_elements_at_0_K_eV": {"Cd": -1.41}, "in_equilibrium_with": ["the phases into which the crystal would decompose, in its place", "O₂ gas at 1000 K and 1 bar", "solid CdO from the Materials Project"]}, "opposite_growth": {"chemical_potentials_from_elements_at_0_K_eV": {"Cd": 0.0}, "in_equilibrium_with": ["the phases into which the crystal would decompose, in its place", "elemental Cd"], "adds_to_formation_energy_eV": 1.41}, "unpaired_electrons": {"+1": 1, "0": 0, "-1": 1, "-2": 0}}, "ground_state": {"method": "r²SCAN", "program": "our DFT code", "energy_above_hull_meV_per_atom": 41, "magnetic_order": "none"}, "notes_on_the_results": {"notes": ["Aligned by the mean electrostatic potential, HSE06's valence-band top lies 0.81 eV below r²SCAN's, and its conduction-band bottom 0.32 eV above r²SCAN's, whose gap is 0.47 eV with the supercell's settings. Unless it is said below, a deep level stays put while those edges move, so its depth changes by that edge's shift.", "The charges' crossing (+1/−2) lies 0.77 eV above the valence-band top. At the level (−1/−2) the hole is localised on a single O (one with 1 Cd and 2 Zn neighbours). Its energy is taken from the orbital that it empties, in the distorted cell with that orbital filled, since r²SCAN would spread it out, and moves with the valence-band top from r²SCAN to HSE06.", "At a charge of −2, its 4 nearest O (at first 2.19 to 2.22 Å away) move by 0.1 to 0.5 Å outwards. At a charge of +1, with one unpaired electron and 92% of the atoms' spin on two O, one O atom nearby moves 1.4 Å, and then has 1 O at 1.33 Å, while one other O atom moves 0.9 Å. At a charge of −1 the defect has the localised hole. 57% of its orbital is on one O, with 13% in all on two Zn nearby. The O's 2 bonds to Zn, of 1.90 Å, lengthen by 0.04 Å, and its bond to Cd, of 2.12 Å, lengthens by 0.07 Å.", "At a charge of +2 it or the atoms near it can rearrange, but the best such structure that was found misses being stable by 0.01 eV where it comes nearest: one O atom nearby moves 2.5 Å, into the empty site, and then has 2 O at 1.48 to 1.51 Å.", "These energies put the crystal 41 meV per atom above its competing phases of other formulas, so it is taken as level with them, which narrows the chemical potentials' range or fixes them.", "The following capture's numbers are only for information, and aren't settled, since the energy of one of its two charges isn't. At a charge of 0 the defect can capture a hole from the valence-band top, which frees 0.87 eV. Its luminescence isn't settled, since with the atoms held the charge of +1 didn't stay on the defect, so these numbers are only for information. The atoms then move, by 5.5 amu^½ Å in mass-weighted distance, and give 0.34 eV to phonons, so the emission peaks at 0.52 eV. Of that relaxation, 0.06 eV is the correction for the cell's size, mostly for the ions' polarisation beyond it. The motion and its forces are only those within the cell. By the forces that set off that motion, the phonons' mean energy is 21 meV, and so the Huang–Rhys factor is 17. That makes the band 0.20 eV wide at half its height in the cold, and 0.32 eV at 300 K. The two states' parabolas cross 0.20 eV up, which is the classical barrier to capture without light. Any error in HSE06's gap passes into these energies. This capture is at the level (+1/0), 0.87 eV above the valence-band top and 0.73 eV below the conduction-band bottom. That isn't among the levels above, since the state at a charge of 0 misses being stable by 0.25 eV where it comes nearest. In that state, one O atom nearby moves 1.4 Å, and then has 1 O at 1.53 Å.", "These further numbers aren't settled. A state at a charge of +3 isn't counted, since this method can't put a further, loosely held hole on the same footing as the trapped first one. If it is counted, then by r²SCAN's own states, at +4, +3, +2, +1, 0, −1 and −2, without the trapped one, (+3/+1) lies 0.02 eV above the valence-band top.", "The closed shell at a charge of 0 came out unstable beside a stable open one, from whose structure it wasn't started. So a lower form or spin of it may have been missed, and its energy and levels aren't settled. That charge may be the lowest in mid-gap, so the energy there isn't settled.", "These numbers aren't settled, and are only for information. The charges that came out stable are +1, −1 and −2. With the Fermi level at the valence-band top, the formation energy came out at 4.46 eV at a charge of 0. Counted from the valence-band top, the runs put the level (+1/−1) at 0.62 eV. In mid-gap the formation energy came out at 4.03 eV.", "The size correction reaches 2.2 eV, so the energy at a charge of +4 is less sure. Only the nearest neighbours are listed, so longer bonds may be left out.", "The remaining notes are on the crystal's structure and ground state.", "Learned potentials relaxed some other structures of this formula and put them higher, and DFT didn't calculate them, so one may still be lower."]}, "run_times": {"this_property": ["Our DFT code, r²SCAN single point (16 atoms, 48 k-points): 11 s on 4 vCPUs (AMD EPYC).", "Our DFT code, HSE06 single point (16 atoms, 90 k-points): 1.8 min on 16 vCPUs (AMD EPYC).", "Our DFT code, r²SCAN single point with band energies (16 atoms, 108 k-points, bands at 4 k-points): 20 s on 4 vCPUs (AMD EPYC).", "Our DFT code, r²SCAN DFPT permittivity and Born charges with their ground state (16 atoms, 32 k-points): 2.6 min on 16 vCPUs (AMD EPYC).", "Our DFT code, r²SCAN DFPT Γ-point phonons with their ground state (16 atoms, 32 k-points): 14 min on 16 vCPUs (AMD EPYC).", "pydefect, finite-size charge corrections, 46 runs: 2 to 4 s each on 4 vCPUs, summing to 1.9 min.", "Its runs, timed or not, include those on the perfect crystal, and any on an element, but not those behind its hull of competing phases."]}}